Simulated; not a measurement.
{"material": "amorphous Ta₀.₉Si₀.₁O₂.₄₅ on Si", "family": "amorphous insulators on silicon, germanium and other cubic channels", "design": {"channel": "Si", "host": "Ta", "guest": "Si", "share": 0.1, "nitrogen": 0}, "what": "one periodic stack of amorphous Ta₀.₉Si₀.₁O₂.₄₅ and Si(001), with two interfaces", "formula": "Ta28O92Si91", "method": "A stack is periodic, with two abrupt interfaces on Si(001), and has no native oxide, interlayer, hydrogen or fixed charge. The insulator has just enough extra anions to take the electrons of the faces' cut bonds. The insulator was melted and quenched between the faces by the learned potential PET-MAD, with every mass set to 25 u, under restraints that keep the channel whole, its back bonds free of anions, the anions apart and the film unpolarised. Then r²SCAN relaxed it for up to about eight steps at one k-point, with the channel's inner planes held, and lined up the two sides by the potentials at their atoms. The insulator's edges are medians over 6 cells of the glass alone, which PET-MAD quenched and r²SCAN relaxed. They are from PBE0 with 1/ε∞ of exact exchange, in one snapshot of PET-MAD's zero-point and 300 K vibrations. The channel's edges are HSE06's at r²SCAN's lattice, with the valence edge raised as spin–orbit coupling raises r²SCAN's. The code is our DFT code, but for the channel's lattice and spin–orbit shift and the glass's ε∞, which are VASP's.", "check_against_measurements": {"summary": "This method failed its check, against internal photoemission from one group on 12 channels and photoemission from seven groups on silicon. Between channels, a change in the insulator's conduction edge over the channel's valence edge was 0.68 eV off (root mean square), where 0.5 was allowed and predicting no change gives 0.70. A change of insulator was 0.69 eV off for electrons, against 0.64, and 0.87 for holes, against 0.92. Without silica, both were about twice as far off as predicting no change. Against internal photoemission, the conduction edges of insulators other than silica lay 0.5 eV too low on silicon, on average, and 0.5 eV too high on germanium. Barriers for holes were 0.7 eV too high on average, and Al₂O₃'s and HfO₂'s on silicon 0.9 to 2.3 eV too high. Nine of the alloy channels weren't compared, SiGe among them. The channel's gap, which the barrier for electrons subtracts, is unchecked, as are the density, the permittivity and the bonds.", "properties": {}}, "caveats": ["The potential feels no long-range field, and it sets where the ions near the interface end up, and so the interface's dipole. Melting eight pairs again in r²SCAN moved their mean barriers by up to 0.7 eV, and the standard errors leave that out.", "A stack has a gap if r²SCAN gives it over 0.3 eV at its one k-point. The others are averaged in, and the mean is unsound if they are the majority.", "By our own rule, a cell is partly crystallised if its cations' strongest Bragg peak is over half a perfect crystal's. Glassy ones have 0.15 to 0.4 of it, and some lie between.", "The hybrid's gaps of these glasses can miss those of real films by about 2 eV either way. Silica's is 9.9 eV against a measured 8.9 (Afanas'ev and Stesmans, 2000)."], "against_photoemission": "This very pair wasn't compared. In the check's Ta₂O₅ on Si, the barrier for holes is 0.53 eV above one group's measured value. This design may miss by another amount.", "this_stack": {"electron_barrier_ev": 0.736, "hole_barrier_ev": 3.936, "r2scan_gap_at_one_k_point_ev": 1.02}, "mean_of_all_stacks": {"electron_barrier_ev": 0.642, "hole_barrier_ev": 4.029, "percent_with_a_gap": 90.0}, "partly_crystallised": false, "strongest_bragg_peak_of_the_cations": 0.333, "mean_atom_of_the_channel_faces": {"bonds_to_insulator_anions": 2.0, "bonds_to_insulator_cations": 0.0, "bonds_along_the_face": 0.0, "share_with_under_four_bonds": 0.0}, "largest_force_left_ev_angstrom": 0.184, "quench_ps": 14.1, "structure_from_learned_potential": {"lattice_angstrom": [[10.88, 0.0, 0.0], [0.0, 10.88, 0.0], [0.0, 0.0, 31.792]], "sites_fractional": [["Si", 0.0231, 0.0191, 0.4259], ["Si", 0.2205, 0.2344, 0.4258], ["Si", 0.013, 0.5309, 0.4285], ["Si", 0.2268, 0.732, 0.429], ["Si", 0.5198, 0.0321, 0.4266], ["Si", 0.7245, 0.2393, 0.4287], ["Si", 0.5192, 0.5225, 0.4258], ["Si", 0.7263, 0.7253, 0.4242], ["Si", 0.1168, 0.3815, 0.386], ["Si", 0.3723, 0.1318, 0.3847], ["Si", 0.1287, 0.8765, 0.3842], ["Si", 0.3709, 0.6272, 0.3859], ["Si", 0.6228, 0.3773, 0.3839], ["Si", 0.8721, 0.1279, 0.3875], ["Si", 0.6221, 0.8793, 0.3861], ["Si", 0.8739, 0.6273, 0.3826], ["Si", 0.9961, 0.2517, 0.3432], ["Si", 0.2535, 0.0005, 0.342], ["Si", 0.0006, 0.7538, 0.3417], ["Si", 0.2496, 0.4991, 0.3429], ["Si", 0.4982, 0.2527, 0.3416], ["Si", 0.7514, 0.0004, 0.3433], ["Si", 0.4975, 0.7524, 0.3431], ["Si", 0.7513, 0.4983, 0.3414], ["Si", 0.125, 0.125, 0.2994], ["Si", 0.375, 0.375, 0.2994], ["Si", 0.125, 0.625, 0.2994], ["Si", 0.375, 0.875, 0.2994], ["Si", 0.625, 0.125, 0.2994], ["Si", 0.875, 0.375, 0.2994], ["Si", 0.625, 0.625, 0.2994], ["Si", 0.875, 0.875, 0.2994], ["Si", 0.0, 0.0, 0.2567], ["Si", 0.25, 0.25, 0.2567], ["Si", 0.0, 0.5, 0.2567], ["Si", 0.25, 0.75, 0.2567], ["Si", 0.5, 0.0, 0.2567], ["Si", 0.75, 0.25, 0.2567], ["Si", 0.5, 0.5, 0.2567], ["Si", 0.75, 0.75, 0.2567], ["Si", 0.125, 0.375, 0.2139], ["Si", 0.375, 0.125, 0.2139], ["Si", 0.125, 0.875, 0.2139], ["Si", 0.375, 0.625, 0.2139], ["Si", 0.625, 0.375, 0.2139], ["Si", 0.875, 0.125, 0.2139], ["Si", 0.625, 0.875, 0.2139], ["Si", 0.875, 0.625, 0.2139], ["Si", 0.0, 0.25, 0.1711], ["Si", 0.25, 0.0, 0.1711], ["Si", 0.0, 0.75, 0.1711], ["Si", 0.25, 0.5, 0.1711], ["Si", 0.5, 0.25, 0.1711], ["Si", 0.75, 0.0, 0.1711], ["Si", 0.5, 0.75, 0.1711], ["Si", 0.75, 0.5, 0.1711], ["Si", 0.125, 0.125, 0.1283], ["Si", 0.375, 0.375, 0.1283], ["Si", 0.125, 0.625, 0.1283], ["Si", 0.375, 0.875, 0.1283], ["Si", 0.625, 0.125, 0.1283], ["Si", 0.875, 0.375, 0.1283], ["Si", 0.625, 0.625, 0.1283], ["Si", 0.875, 0.875, 0.1283], ["Si", 0.998, 0.0057, 0.0875], ["Si", 0.249, 0.2511, 0.0823], ["Si", 0.0031, 0.5028, 0.0831], ["Si", 0.2479, 0.7482, 0.0864], ["Si", 0.4946, 0.0052, 0.0847], ["Si", 0.7452, 0.2536, 0.0859], ["Si", 0.505, 0.498, 0.085], ["Si", 0.7497, 0.7436, 0.0864], ["Si", 0.13, 0.3827, 0.0373], ["Si", 0.3705, 0.1245, 0.0368], ["Si", 0.1197, 0.8778, 0.0471], ["Si", 0.3768, 0.6243, 0.0447], ["Si", 0.6252, 0.372, 0.0391], ["Si", 0.8753, 0.1328, 0.0455], ["Si", 0.6206, 0.8692, 0.0472], ["Si", 0.8733, 0.6267, 0.0404], ["Si", 0.9743, 0.2767, 0.0002], ["Si", 0.2436, 0.9796, 0.9983], ["Si", 0.9769, 0.7836, 0.0029], ["Si", 0.2953, 0.4786, 0.9967], ["Si", 0.4914, 0.2577, 0.9925], ["Si", 0.766, 0.9789, 0.0104], ["Si", 0.4637, 0.7842, 0.0044], ["Si", 0.7691, 0.4828, 0.9971], ["O", 0.6663, 0.7275, 0.7996], ["O", 0.9403, 0.4885, 0.4707], ["Ta", 0.675, 0.369, 0.6544], ["O", 0.3297, 0.8026, 0.5554], ["O", 0.5398, 0.6557, 0.5757], ["O", 0.2868, 0.7907, 0.4706], ["Ta", 0.2951, 0.7764, 0.6845], ["O", 0.3996, 0.8174, 0.7287], ["O", 0.3456, 0.5233, 0.5422], ["O", 0.6599, 0.8236, 0.7126], ["Ta", 0.0264, 0.6225, 0.7105], ["O", 0.8798, 0.0026, 0.5362], ["O", 0.8508, 0.6302, 0.7297], ["O", 0.2508, 0.8397, 0.7965], ["Ta", 0.8909, 0.8467, 0.5091], ["O", 0.5131, 0.917, 0.8105], ["Si", 0.3599, 0.1711, 0.7452], ["Ta", 0.5186, 0.1562, 0.5732], ["O", 0.5, 0.2826, 0.5324], ["O", 0.1169, 0.1319, 0.4386], ["O", 0.7354, 0.0693, 0.7145], ["O", 0.3556, 0.8812, 0.9901], ["O", 0.8707, 0.3767, 0.9853], ["O", 0.9923, 0.8999, 0.8925], ["O", 0.6655, 0.0703, 0.5649], ["O", 0.6307, 0.2588, 0.6135], ["Ta", 0.9241, 0.9968, 0.8389], ["O", 0.0204, 0.2036, 0.9587], ["O", 0.7096, 0.4388, 0.8774], ["O", 0.003, 0.4129, 0.5461], ["O", 0.2994, 0.0897, 0.7829], ["O", 0.0292, 0.1197, 0.8705], ["O", 0.253, 0.2973, 0.5506], ["O", 0.1486, 0.8805, 0.6942], ["Ta", 0.3336, 0.9259, 0.5091], ["O", 0.7641, 0.7826, 0.5469], ["O", 0.2768, 0.3007, 0.468], ["O", 0.031, 0.4509, 0.7063], ["O", 0.404, 0.1745, 0.6198], ["O", 0.9451, 0.2342, 0.7317], ["O", 0.6236, 0.6238, 0.4393], ["Ta", 0.3656, 0.6593, 0.581], ["O", 0.7674, 0.314, 0.4707], ["O", 0.3859, 0.3635, 0.9854], ["Ta", 0.4099, 0.0718, 0.6664], ["Ta", 0.6149, 0.3283, 0.8426], ["O", 0.2012, 0.0129, 0.5091], ["O", 0.5743, 0.0141, 0.6539], ["O", 0.6884, 0.5209, 0.6293], ["O", 0.2072, 0.6382, 0.7004], ["O", 0.714, 0.5421, 0.9543], ["O", 0.6894, 0.1853, 0.8695], ["O", 0.4263, 0.0322, 0.5503], ["O", 0.0149, 0.7582, 0.5356], ["Ta", 0.3709, 0.378, 0.5108], ["O", 0.2942, 0.5581, 0.9539], ["O", 0.5989, 0.9511, 0.8944], ["O", 0.4606, 0.0585, 0.7307], ["O", 0.5878, 0.5623, 0.7269], ["Ta", 0.7878, 0.184, 0.751], ["O", 0.8895, 0.8983, 0.6929], ["O", 0.1209, 0.6298, 0.4419], ["O", 0.4148, 0.3026, 0.7573], ["O", 0.0275, 0.9269, 0.799], ["Ta", 0.0227, 0.9562, 0.6633], ["O", 0.0638, 0.7178, 0.7585], ["Si", 0.6635, 0.55, 0.9063], ["Ta", 0.3974, 0.658, 0.9163], ["O", 0.8915, 0.6148, 0.5926], ["O", 0.7172, 0.792, 0.6295], ["O", 0.995, 0.574, 0.902], ["O", 0.9731, 0.938, 0.4651], ["O", 0.4651, 0.3068, 0.8584], ["O", 0.8567, 0.3117, 0.65], ["O", 0.1639, 0.0059, 0.9552], ["Ta", 0.6234, 0.8135, 0.8539], ["O", 0.5131, 0.532, 0.9063], ["O", 0.6958, 0.6861, 0.8868], ["O", 0.0452, 0.8829, 0.6101], ["O", 0.8352, 0.0335, 0.6303], ["O", 0.2933, 0.1734, 0.6995], ["O", 0.7981, 0.7699, 0.4661], ["Ta", 0.5676, 0.3864, 0.7465], ["O", 0.7266, 0.34, 0.7184], ["O", 0.5255, 0.3689, 0.6838], ["O", 0.6448, 0.2452, 0.783], ["O", 0.8381, 0.0701, 0.9218], ["Ta", 0.0143, 0.0582, 0.9246], ["O", 0.0053, 0.6916, 0.658], ["Ta", 0.0327, 0.7088, 0.5955], ["O", 0.4648, 0.4616, 0.469], ["Ta", 0.7228, 0.9275, 0.6671], ["O", 0.1812, 0.6283, 0.594], ["O", 0.0674, 0.7238, 0.8387], ["O", 0.7409, 0.5256, 0.5366], ["Ta", 0.8332, 0.1153, 0.5758], ["O", 0.5494, 0.2099, 0.9476], ["O", 0.3286, 0.9347, 0.6507], ["Ta", 0.3842, 0.9323, 0.776], ["Ta", 0.6936, 0.6847, 0.7442], ["O", 0.1156, 0.3525, 0.6335], ["O", 0.0534, 0.1247, 0.6675], ["O", 0.8549, 0.1134, 0.8007], ["Ta", 0.0011, 0.2945, 0.6783], ["O", 0.0132, 0.1655, 0.5802], ["O", 0.0472, 0.7501, 0.9606], ["O", 0.8768, 0.8929, 0.9899], ["O", 0.8098, 0.2729, 0.5516], ["Si", 0.1057, 0.7974, 0.7985], ["Ta", 0.8434, 0.41, 0.5148], ["Ta", 0.6611, 0.0929, 0.9188], ["O", 0.4979, 0.7307, 0.9579], ["Ta", 0.1018, 0.3084, 0.5771], ["O", 0.6712, 0.0311, 0.9763], ["Ta", 0.7158, 0.6592, 0.5858], ["Ta", 0.0656, 0.7163, 0.9001], ["O", 0.7834, 0.9035, 0.8434], ["O", 0.4515, 0.9811, 0.4678], ["O", 0.5871, 0.4617, 0.7987], ["O", 0.468, 0.7483, 0.8694], ["O", 0.2413, 0.7143, 0.8985], ["O", 0.6236, 0.1331, 0.4419], ["O", 0.3786, 0.6955, 0.6403]]}, "structure_after_r2scan": {"lattice_angstrom": [[10.88, 0.0, 0.0], [0.0, 10.88, 0.0], [0.0, 0.0, 31.792]], "sites_fractional": [["Si", 0.0251, 0.0157, 0.4266], ["Si", 0.2222, 0.2293, 0.4258], ["Si", 0.0145, 0.5258, 0.4277], ["Si", 0.2265, 0.7256, 0.4268], ["Si", 0.5182, 0.0296, 0.4261], ["Si", 0.7233, 0.2342, 0.4274], ["Si", 0.5214, 0.5183, 0.4264], ["Si", 0.7247, 0.7244, 0.4252], ["Si", 0.1185, 0.3772, 0.3862], ["Si", 0.3723, 0.1294, 0.3843], ["Si", 0.1285, 0.8742, 0.3843], ["Si", 0.3726, 0.6218, 0.3859], ["Si", 0.6234, 0.375, 0.3837], ["Si", 0.8728, 0.1236, 0.3882], ["Si", 0.6214, 0.8771, 0.3865], ["Si", 0.8725, 0.6255, 0.3838], ["Si", 0.9956, 0.2492, 0.3432], ["Si", 0.2523, 0.9991, 0.3416], ["Si", 0.9991, 0.7519, 0.3419], ["Si", 0.2491, 0.4969, 0.3426], ["Si", 0.4975, 0.2519, 0.3413], ["Si", 0.7506, 0.9987, 0.3432], ["Si", 0.4972, 0.7505, 0.343], ["Si", 0.7509, 0.498, 0.3414], ["Si", 0.125, 0.125, 0.2994], ["Si", 0.375, 0.375, 0.2994], ["Si", 0.125, 0.625, 0.2994], ["Si", 0.375, 0.875, 0.2994], ["Si", 0.625, 0.125, 0.2994], ["Si", 0.875, 0.375, 0.2994], ["Si", 0.625, 0.625, 0.2994], ["Si", 0.875, 0.875, 0.2994], ["Si", 0.0, 0.0, 0.2567], ["Si", 0.25, 0.25, 0.2567], ["Si", 0.0, 0.5, 0.2567], ["Si", 0.25, 0.75, 0.2567], ["Si", 0.5, 0.0, 0.2567], ["Si", 0.75, 0.25, 0.2567], ["Si", 0.5, 0.5, 0.2567], ["Si", 0.75, 0.75, 0.2567], ["Si", 0.125, 0.375, 0.2139], ["Si", 0.375, 0.125, 0.2139], ["Si", 0.125, 0.875, 0.2139], ["Si", 0.375, 0.625, 0.2139], ["Si", 0.625, 0.375, 0.2139], ["Si", 0.875, 0.125, 0.2139], ["Si", 0.625, 0.875, 0.2139], ["Si", 0.875, 0.625, 0.2139], ["Si", 0.0, 0.25, 0.1711], ["Si", 0.25, 0.0, 0.1711], ["Si", 0.0, 0.75, 0.1711], ["Si", 0.25, 0.5, 0.1711], ["Si", 0.5, 0.25, 0.1711], ["Si", 0.75, 0.0, 0.1711], ["Si", 0.5, 0.75, 0.1711], ["Si", 0.75, 0.5, 0.1711], ["Si", 0.125, 0.125, 0.1283], ["Si", 0.375, 0.375, 0.1283], ["Si", 0.125, 0.625, 0.1283], ["Si", 0.375, 0.875, 0.1283], ["Si", 0.625, 0.125, 0.1283], ["Si", 0.875, 0.375, 0.1283], ["Si", 0.625, 0.625, 0.1283], ["Si", 0.875, 0.875, 0.1283], ["Si", 0.0016, 0.0018, 0.0888], ["Si", 0.2496, 0.2504, 0.0832], ["Si", 0.0034, 0.5022, 0.0825], ["Si", 0.2503, 0.746, 0.0872], ["Si", 0.4996, 0.001, 0.0841], ["Si", 0.7444, 0.2538, 0.0868], ["Si", 0.5063, 0.4966, 0.0852], ["Si", 0.7501, 0.7447, 0.0853], ["Si", 0.1293, 0.3767, 0.0371], ["Si", 0.3726, 0.1235, 0.0391], ["Si", 0.1227, 0.8747, 0.0479], ["Si", 0.3776, 0.622, 0.0453], ["Si", 0.6262, 0.3705, 0.039], ["Si", 0.8773, 0.1302, 0.0495], ["Si", 0.6272, 0.8702, 0.0428], ["Si", 0.8752, 0.629, 0.039], ["Si", 0.9696, 0.2669, 0.0023], ["Si", 0.2501, 0.9787, 0.0017], ["Si", 0.9867, 0.7833, 0.0016], ["Si", 0.2947, 0.4736, 0.999], ["Si", 0.4895, 0.2536, 0.9946], ["Si", 0.7816, 0.9834, 0.0088], ["Si", 0.4645, 0.7792, 0.0041], ["Si", 0.7725, 0.4792, 0.9979], ["O", 0.6556, 0.7157, 0.8026], ["O", 0.9489, 0.4798, 0.4713], ["Ta", 0.7078, 0.3368, 0.6504], ["O", 0.344, 0.7829, 0.5536], ["O", 0.549, 0.6391, 0.5806], ["O", 0.289, 0.779, 0.4693], ["Ta", 0.2981, 0.7712, 0.6863], ["O", 0.4006, 0.8229, 0.7305], ["O", 0.362, 0.5018, 0.5457], ["O", 0.6779, 0.7818, 0.718], ["Ta", 0.0333, 0.6167, 0.7136], ["O", 0.8911, 0.9811, 0.5425], ["O", 0.8582, 0.6032, 0.7349], ["O", 0.2397, 0.8507, 0.7965], ["Ta", 0.8995, 0.8381, 0.5095], ["O", 0.5038, 0.9155, 0.8131], ["Si", 0.3691, 0.1732, 0.7429], ["Ta", 0.5342, 0.1297, 0.5687], ["O", 0.5131, 0.2637, 0.5308], ["O", 0.1191, 0.1276, 0.4406], ["O", 0.7605, 0.0436, 0.7222], ["O", 0.3604, 0.8813, 0.9916], ["O", 0.8721, 0.3713, 0.9863], ["O", 0.9801, 0.882, 0.8956], ["O", 0.6752, 0.0354, 0.561], ["O", 0.6872, 0.2129, 0.6102], ["Ta", 0.9069, 0.0025, 0.846], ["O", 0.9959, 0.1802, 0.9614], ["O", 0.72, 0.4562, 0.8725], ["O", 0.0107, 0.3932, 0.547], ["O", 0.3016, 0.0989, 0.7805], ["O", 0.0519, 0.0967, 0.8773], ["O", 0.2625, 0.2772, 0.5508], ["O", 0.1561, 0.874, 0.6876], ["Ta", 0.3348, 0.9096, 0.5077], ["O", 0.7719, 0.7632, 0.5483], ["O", 0.2822, 0.2911, 0.4685], ["O", 0.0557, 0.4429, 0.7103], ["O", 0.447, 0.1597, 0.6196], ["O", 0.9588, 0.224, 0.733], ["O", 0.6228, 0.6222, 0.441], ["Ta", 0.3737, 0.6433, 0.5822], ["O", 0.7675, 0.3119, 0.4689], ["O", 0.3854, 0.3596, 0.9863], ["Ta", 0.438, 0.0612, 0.668], ["Ta", 0.636, 0.347, 0.8353], ["O", 0.2009, 0.9936, 0.5114], ["O", 0.5985, 0.9894, 0.6622], ["O", 0.7029, 0.4882, 0.6274], ["O", 0.2167, 0.6377, 0.7094], ["O", 0.7201, 0.5339, 0.9538], ["O", 0.6515, 0.2028, 0.8694], ["O", 0.4302, 0.0142, 0.55], ["O", 0.0193, 0.7397, 0.5352], ["Ta", 0.3814, 0.3615, 0.5111], ["O", 0.2918, 0.5502, 0.9554], ["O", 0.5915, 0.9508, 0.8957], ["O", 0.473, 0.0614, 0.733], ["O", 0.5747, 0.5456, 0.7202], ["Ta", 0.8027, 0.175, 0.7529], ["O", 0.908, 0.8719, 0.6936], ["O", 0.1194, 0.627, 0.4415], ["O", 0.4234, 0.3085, 0.7522], ["O", 0.0149, 0.9323, 0.8057], ["Ta", 0.0209, 0.9526, 0.6591], ["O", 0.0542, 0.738, 0.7563], ["Si", 0.6674, 0.5524, 0.9068], ["Ta", 0.3933, 0.6431, 0.9163], ["O", 0.9009, 0.5978, 0.5945], ["O", 0.7308, 0.7657, 0.6331], ["O", 0.9775, 0.573, 0.9024], ["O", 0.9786, 0.9343, 0.4668], ["O", 0.4813, 0.3757, 0.8382], ["O", 0.8893, 0.3078, 0.651], ["O", 0.1711, 0.0026, 0.9576], ["Ta", 0.6139, 0.8107, 0.8547], ["O", 0.5186, 0.5244, 0.9084], ["O", 0.6929, 0.6927, 0.8901], ["O", 0.0538, 0.8637, 0.6093], ["O", 0.853, 0.0132, 0.6334], ["O", 0.3109, 0.1697, 0.696], ["O", 0.7941, 0.7731, 0.4674], ["Ta", 0.5799, 0.3752, 0.7365], ["O", 0.7445, 0.3217, 0.7141], ["O", 0.5506, 0.3239, 0.6781], ["O", 0.6493, 0.2459, 0.779], ["O", 0.8331, 0.0662, 0.9029], ["Ta", 0.0185, 0.0351, 0.9289], ["O", 0.0198, 0.6663, 0.659], ["Ta", 0.0418, 0.6919, 0.5945], ["O", 0.4696, 0.4528, 0.4697], ["Ta", 0.7363, 0.8865, 0.6759], ["O", 0.1888, 0.6098, 0.592], ["O", 0.0642, 0.7178, 0.8372], ["O", 0.7504, 0.5064, 0.5389], ["Ta", 0.8338, 0.1024, 0.5791], ["O", 0.5397, 0.1981, 0.9496], ["O", 0.3529, 0.9287, 0.6519], ["Ta", 0.3785, 0.9356, 0.7772], ["Ta", 0.6966, 0.634, 0.7533], ["O", 0.1347, 0.3389, 0.6336], ["O", 0.0689, 0.1156, 0.6697], ["O", 0.8553, 0.13, 0.8078], ["Ta", 0.0307, 0.2881, 0.6815], ["O", 0.0173, 0.1505, 0.584], ["O", 0.0605, 0.7447, 0.9602], ["O", 0.8986, 0.9054, 0.9856], ["O", 0.8267, 0.2448, 0.5448], ["Si", 0.0938, 0.8067, 0.7993], ["Ta", 0.8524, 0.3955, 0.5134], ["Ta", 0.6567, 0.0952, 0.9164], ["O", 0.4887, 0.7262, 0.9565], ["Ta", 0.1114, 0.2899, 0.5777], ["O", 0.7097, 0.0519, 0.9716], ["Ta", 0.7262, 0.6421, 0.5857], ["Ta", 0.0612, 0.708, 0.8989], ["O", 0.7713, 0.903, 0.841], ["O", 0.4483, 0.9786, 0.4675], ["O", 0.6723, 0.4694, 0.7836], ["O", 0.4632, 0.7384, 0.8692], ["O", 0.2367, 0.6907, 0.8956], ["O", 0.6214, 0.1306, 0.4426], ["O", 0.3729, 0.6841, 0.6413]]}, "definitions": "The barrier for holes is the channel's valence edge less the insulator's, and that for electrons is the insulator's conduction edge less the channel's. By our own rule, the glass's valence edge passes over one filled level for every 20 anions, which in oxides usually puts it 0.2 to 0.7 eV under the highest, and with nitrogen can put it further. Its conduction edge passes over up to as many empty levels that are spread over fewer than ten atoms.", "run_times": ["r²SCAN and HSE06 on the channel's crystal in our DFT code (8 atoms): 26 s on 16 vCPUs (Intel Xeon).", "melt, quench and vibrations of the glass with PET-MAD, 6 runs (100 atoms): 1,555 to 1,980 s each on 4 vCPUs (AMD EPYC).", "r²SCAN relaxation of the glass in our DFT code, 6 runs (100 atoms): 198 to 371 s each on 16 vCPUs (AMD EPYC, Intel Xeon).", "levels of the glass in our DFT code, once with HSE06 and twice with dielectric-dependent PBE0, 6 runs (100 atoms): 230 to 503 s each on 16 vCPUs (AMD EPYC, Intel Xeon).", "melt and quench of the insulator on the channel with PET-MAD, 10 runs (211 atoms): 516 to 1,146 s each on 16 vCPUs (AMD EPYC, Intel Xeon).", "r²SCAN relaxation of the stack in our DFT code, 10 runs (211 atoms): 129 to 373 s each on 16 vCPUs (AMD EPYC, Intel Xeon)."]}